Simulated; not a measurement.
{"formula": "C24H24F6PS16", "space_group": "P-1", "property": "optical response and colour of a metal", "method": {"name": "r²SCAN+rVV10", "program": "dft", "known_error": "In our tests on 21 metals, its reflectance near 633 nm missed the measured one by 4 percentage points in the median, but by 19 to 28 in copper, TiN and AuAl₂, and in an earlier test by 38 in VN."}, "notes": ["The spectrum is that of independent particles, without local fields or spin–orbit coupling. The free electrons' damping isn't calculated, but taken as 0.1 eV. The transitions between bands are smeared by 0.1 eV, and their lifetimes, which would smooth peaks and dips, are left out.", "A reflectance is a flat surface's at normal incidence, and the colour is that of its mirror reflection in daylight. They and ε are means over polarisations. The film is free-standing and has that mean ε, and the sunlight is AM1.5G. The sphere is far smaller than the wavelength, and a value for a range is a mean over photon energy.", "The lowest plasmon is taken as the first energy at which ε₁ rises through zero with an ε₂ under 2, or under 5 if that zero is sharp. The strongest peak of energy loss can lie far higher."], "structure": {"cell": {"a": 6.607, "b": 8.974, "c": 15.249, "alpha": 89.97, "beta": 89.24, "gamma": 69.32}, "sites": [["C", "2i", 0.0409, 0.5117, 0.3067], ["C", "2i", 0.0463, 0.4314, 0.1019], ["C", "2i", 0.076, 0.4039, 0.8613], ["C", "2i", 0.12, 0.5494, 0.6868], ["C", "2i", 0.1344, 0.3294, 0.4425], ["C", "2i", 0.2341, 0.2393, 0.5125], ["C", "2i", 0.3104, 0.3741, 0.8343], ["C", "2i", 0.2954, 0.0924, 0.2301], ["C", "2i", 0.3249, 0.0531, 0.6472], ["C", "2i", 0.4505, 0.3778, 0.912], ["C", "2i", 0.4836, 0.9253, 0.8074], ["C", "2i", 0.4905, 0.1091, 0.639], ["H", "2i", -0.0414, 0.4021, 0.0485], ["H", "2i", 0.0661, 0.3418, 0.1522], ["H", "2i", 0.0805, 0.3112, 0.9089], ["H", "2i", 0.2057, 0.4236, 0.0776], ["H", "2i", 0.1848, 0.0963, 0.1769], ["H", "2i", 0.2304, 0.2004, 0.2695], ["H", "2i", 0.3769, 0.2589, 0.8016], ["H", "2i", 0.4474, 0.2868, 0.9592], ["H", "2i", 0.4161, 0.0306, 0.8489], ["H", "2i", 0.3817, 0.6499, 0.1087], ["H", "2i", 0.3928, 0.4943, 0.9439], ["H", "2i", 0.4954, 0.822, 0.8478], ["P", "1a", 0, 0, 0], ["S", "2i", 0.0699, 0.6443, 0.2286], ["S", "2i", 0.1077, 0.6766, 0.5983], ["S", "2i", 0.123, 0.1167, 0.5682], ["S", "2i", 0.245, 0.4502, 0.3849], ["S", "2i", 0.2885, 0.9229, 0.7253], ["S", "2i", 0.2867, 0.9252, 0.2943], ["S", "2i", 0.3389, 0.5199, 0.7555], ["S", "2i", 0.4819, 0.2359, 0.551], ["F", "2i", 0.0616, 0.9099, 0.0934], ["F", "2i", 0.1639, 0.844, 0.9502], ["F", "2i", 0.1948, 0.069, 0.0105]], "relaxed_in": "r²SCAN+rVV10", "starting_structure": "a measured one from the Crystallography Open Database"}, "values": {"unscreened_plasma_energy_of_free_electrons_eV": 0.84, "least_unscreened_plasma_energy_over_polarisations_eV": 0.01, "polarisation_of_plasmon_and_onset": "in the direction in which the crystal conducts best", "lowest_plasmon_eV": 0.59, "interband_onset_eV": 1.01, "width_of_clear_window_above_plasmon_eV": 0.42, "reflectance_percent": {"450 nm": 15, "550 nm": 13, "633 nm": 11, "650 nm": 11}, "permittivity_at_633_nm": {"ε1": 4.0, "ε2": 0.23}, "interband_ε2": {"0.5 eV": 0.15, "0.75 eV": 0.25, "1 eV": 1.8, "1.25 eV": 1.4, "1.5 eV": 0.11, "2 eV": 0.17, "3 eV": 1.2, "5 eV": 1.9}, "colour_CIELAB": {"L*": 42, "a*": -2, "b*": -3, "C*": 4}, "sunlight_absorbed_by_an_opaque_piece_percent": 87, "daylight_through_a_10_nm_film_percent": 92, "width_of_hyperbolic_range_eV": 0.26, "absorption_of_a_small_sphere_in_water_um2_per_um3": {"400 to 700 nm": 2.7, "700 to 1350 nm": 2.1}, "mean_interband_ε2_from_800_to_2500_nm": 0.92}, "ground_state": {"method": "r²SCAN+rVV10", "program": "dft", "energy_above_hull_meV_per_atom": 147, "magnetic_order": "none"}, "notes_on_the_results": {"notes": ["The free electrons' plasma energy is 0.84 eV (1.2 at 36° from b, 0.8 at 16° from a and 0.0 along c). The plasmon is given for light polarised in the direction in which the crystal conducts best. With the transitions between bands, the lowest plasmon lies at 0.59 eV, where that polarisation's ε₁ rises through zero and ε₂, with the free electrons' part, is 0.87.", "Up to 8 eV, the mean ε₂ of the transitions between bands has local peaks of 3.2 at 1.1 eV, 2.0 at 3.8 eV and 2.8 at 4.8 eV. For light polarised in the direction in which the crystal conducts best, the ε₂ of the transitions between bands first reaches 1 at 1.01 eV. It stays under 1 from the plasmon up to 1.01 eV, which is a clear window of 0.42 eV.", "At 633 nm, depending on the polarisation, the reflectance runs from 6 to 14%, a contrast of 8 points.", "Between 0.5 and 5 eV, a small sphere of it in water absorbs with its most prominent peak at 4.92 eV, where its cross-section for each volume is 25 μm² per μm³ and ε is 2.1 + 4.4i for the polarisation that absorbs most. The sphere's plasmon needs ε₁ near −3.5 and a small ε₂.", "From 0.3 eV, the lowest energy that is looked at, to 0.56 eV the crystal is hyperbolic: ε₁ is negative for one polarisation and positive for another, and in both larger in size than ε₂. The loss matters least at 0.34 eV, where ε is −7.4 + 3.4i at 37° from b and 5.9 + 0.11i at 7° from c. Its upper end is set by the negative ε₁, and just beyond it ε is −0.71 + 0.80i at 39° from b.", "The remaining notes are on the crystal's structure and ground state.", "Its volume ends 7% smaller than in the measured structure from which it began. The calculation leaves out thermal and zero-point expansion.", "The ground state's Fermi level lies about 1.2 eV above a gap of about 0.5 eV, with 7 electrons between them for every 71 atoms, and about 0.4 eV below a gap of about 0.9 eV, with 1 hole between them for every 71 atoms."]}, "run_times": {"this_property": ["r²SCAN+rVV10 single point with independent-particle optics (71 atoms, 96 k-points, 402 bands, k·p interpolation between the k-points): 3.9 min on 16 vCPUs (Intel Xeon)."]}}